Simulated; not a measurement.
{"formula": "Li2YScSe4", "space_group": "P2/m", "property": "spin–orbit splittings at the band edges", "method": {"name": "r²SCAN with spin–orbit coupling", "program": "dft", "known_error": "In our tests on 11 semiconductors with no atom heavier than tellurium, r²SCAN's split-off energies were typically 5% under the measured ones (in Carrier and Wei, arXiv:cond-mat/0403409), while its gaps are usually too narrow, and its spin splittings have had only one test against measurement (Sakano et al., arXiv:1205.3005)."}, "notes": ["The bands, and so the gap, were made self-consistent with spin–orbit coupling, with no atom moved.", "The crystal has an inversion, which with time reversal keeps every level twofold, so no band's spins are split.", "Coordinates of k are in the reciprocal axes of the conventional cell.", "The remaining notes are on the crystal's structure and ground state.", "The gap in r²SCAN is typically 20 to 30% too narrow, by our tests."], "values": {"r²SCAN_gap_without_the_coupling_eV": 1.7, "r²SCAN_gap_with_the_coupling_eV": 1.57, "valence_top_at": "Γ", "conduction_bottom_at": "zone-boundary point k = (0.5, 0.5, −0.5)", "valence_spin_splitting_meV": 0, "valence_spin_splitting_coefficient_α_eV_Å": 0, "conduction_spin_splitting_meV": 0, "conduction_spin_splitting_coefficient_α_eV_Å": 0}, "structure": {"cell": {"a": 6.841, "b": 3.963, "c": 6.867, "beta": 109.51}, "sites": [["Li", "1a", 0, 0, 0], ["Li", "1f", 0, 0.5, 0.5], ["Y", "1e", 0.5, 0.5, 0], ["Sc", "1g", 0.5, 0, 0.5], ["Se", "2m", 0.2506, 0, 0.7391], ["Se", "2n", 0.2568, 0.5, 0.263]], "relaxed_in": "r²SCAN", "starting_structure": "a calculated one from the Alexandria database"}, "ground_state": {"method": "r²SCAN", "program": "dft", "energy_above_hull_meV_per_atom": 10, "magnetic_order": "none"}, "notes_on_the_results": {"notes": ["Without the coupling, neither edge is a threefold level that lies clear of the other bands, so no split-off energy is given."]}, "run_times": {"this_property": ["r²SCAN+SOC single point with band energies (8 atoms, 54 k-points, with a search for the band edges over many further k-points): 6 s on 16 vCPUs (Intel Xeon)."]}}